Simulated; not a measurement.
{"formula": "NpAl2", "space_group": "Fd-3m", "property": "optical response and colour of a metal", "method": {"name": "r²SCAN", "program": "dft", "known_error": "In our tests on 21 metals, its reflectance near 633 nm missed the measured one by 4 percentage points in the median, but by 19 to 28 in copper, TiN and AuAl₂, and in an earlier test by 38 in VN."}, "notes": ["The spectrum is that of independent particles, without local fields or spin–orbit coupling. The free electrons' damping isn't calculated, but taken as 0.1 eV. The transitions between bands are smeared by 0.1 eV, and their lifetimes, which would smooth peaks and dips, are left out.", "A reflectance is a flat surface's at normal incidence, and the colour is that of its mirror reflection in daylight. They and ε are means over polarisations. The film is free-standing and has that mean ε, and the sunlight is AM1.5G. The sphere is far smaller than the wavelength, and a value for a range is a mean over photon energy.", "The lowest plasmon is taken as the first energy at which ε₁ rises through zero with an ε₂ under 2, or under 5 if that zero is sharp. The strongest peak of energy loss can lie far higher. Over 8 eV ε₁ often grazes zero, so the plasmon can be many eV wide, and another zero could have counted. Its energy hasn't been tested against measurement.", "The remaining notes are on the crystal's structure and ground state.", "A partly filled 5f shell has several states in r²SCAN, and a calculation can end in one that is up to 0.1 eV per atom above the lowest, with another gap and another ranking of the magnetic orders. In our tests, r²SCAN's volumes for metals with moments on uranium, plutonium or americium ran from 6% too small to 15% too large.", "The ground state's moments on neptunium are the spins alone, without the orbital moments that spin–orbit coupling brings. The real moments on neptunium, and their order, may be quite different, and in many such metals they vanish.", "DFT can miss strong correlation in the 5f bands of neptunium, so the real states at the Fermi level may be quite different.", "r²SCAN can give a metal moments that are too large, or that the real one lacks, and can choose the wrong order."], "caution": "Some of these results are doubtful; see the notes after them.", "structure": {"origin_choice": 2, "cell": {"a": 7.857}, "sites": [["Np", "8a", 0.125, 0.125, 0.125], ["Al", "16d", 0.5, 0.5, 0.5]], "relaxed_in": "r²SCAN", "starting_structure": "a calculated one from the Materials Project"}, "values": {"unscreened_plasma_energy_of_free_electrons_eV": 3.03, "polarisation_of_plasmon_and_onset": "in the direction in which the crystal conducts best", "lowest_plasmon_eV": 14.53, "interband_onset_eV": null, "reflectance_percent": {"450 nm": 56, "550 nm": 57, "633 nm": 59, "650 nm": 60}, "permittivity_at_633_nm": {"ε1": -3.3, "ε2": 24}, "interband_ε2": {"0.5 eV": 64, "0.75 eV": 58, "1 eV": 51, "1.25 eV": 46, "1.5 eV": 38, "2 eV": 23, "3 eV": 17, "5 eV": 9.1}, "plasmonic_quality_−ε1/ε2_at_633_nm": 0.14, "colour_CIELAB": {"L*": 81, "a*": 1, "b*": 1, "C*": 1}, "sunlight_absorbed_by_an_opaque_piece_percent": 38, "daylight_through_a_10_nm_film_percent": 19, "width_of_hyperbolic_range_eV": null, "absorption_of_a_small_sphere_in_water_um2_per_um3": {"400 to 700 nm": 13, "700 to 1350 nm": 3.6}, "mean_interband_ε2_from_800_to_2500_nm": 51}, "ground_state": {"method": "r²SCAN", "program": "dft", "energy_above_hull_meV_per_atom": 0, "magnetic_order": "antiferromagnetic"}, "notes_on_the_results": {"notes": ["The free electrons' plasma energy is 3.03 eV (3.4 at 45° from c, 3.1 at 45° from c and 2.5 along a). The plasmon is given for light polarised in the direction in which the crystal conducts best. That polarisation's ε₁ first rises through zero at 0.63 eV, but with an ε₂ of 51 that is too damped to count as a plasmon. The lowest zero that is sharp, or has little loss, is the plasmon at 14.53 eV.", "For light polarised in the direction in which the crystal conducts best, the ε₂ of the transitions between bands is already over 1 at 0.3 eV, the lowest energy that is looked at, so no onset is given. A clear window, in which it stays under 1 just above the plasmon, is looked for only where the plasmon lies under 5 eV.", "At 633 nm, by axis, ε is −6.5 + 23i at 45° from c, −4.4 + 25i at 45° from c and 1.1 + 23i along a. Depending on the polarisation, the reflectance runs from 55 to 62%, a contrast of 7 points.", "The absorption of a small sphere of it in water has no strong, clear peak between 0.5 and 5 eV, but rises to 57 μm² per μm³ by 5 eV. The sphere's plasmon needs ε₁ near −3.5 and a small ε₂.", "From 1.92 eV to 2.29 eV, ε₁ is negative for one polarisation and positive for another, and that is the widest of several such stretches. But to count as hyperbolic it has to be larger in size than ε₂ in both, and no such range is 0.05 eV wide. Within that stretch it comes nearest at 2.04 eV, where ε is −5.3 + 22i at 45° from c and 2.4 + 24i along a.", "These are the figures of the magnetic order that is given, and can change much with that order. The plasma energy and colour can be far off if the moments are false. Correlation, which makes the electrons of a narrow f band heavier, is left out, so the real plasma energies are probably lower. Its magnetic order, with its orbitals, has less symmetry than the structure, and so adds to any difference between polarisations. Domains, or warmth, would average that part out. r²SCAN misplaces the f levels of Np, so the transitions from or to them are unreliable.", "The order of its spins splits polarisations that the structure makes alike, so its contrast between polarisations and any hyperbolic range may owe something to that order, and aren't given as values.", "The remaining notes are on the crystal's structure and ground state.", "In its magnetic order, a distortion shifts atoms by up to 0.04 Å, which is averaged out in the structure that is given."]}, "run_times": {"this_property": ["r²SCAN single point with independent-particle optics (12 atoms, 392 k-points, 118 empty bands, spin-polarised): 40 min on 16 vCPUs (AMD EPYC)."]}}